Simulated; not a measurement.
{"property": "capture of carriers at a defect's level", "host": "germanium", "formula": "Ge", "space_group": "Fd-3m", "defect": "Ga on a site of Ge next to a vacancy of Ge", "symbol": "Ga_Ge–v_Ge", "level": "(-2/-3)", "series": ["Capture at the levels of Ga_Ge–v_Ge in germanium", "Capture at the (-2/-3) level of Ga_Ge in germanium, alone and with a neighbouring defect", "Capture at the (-2/-3) level of v_Ge in germanium, alone and with a neighbouring defect"], "method": "Every value is calculated by DFT, and not measured, in our plane-wave PAW DFT code. Each is under its method's name: the screened hybrid HSE06; DD-r²SCAN, which is r²SCAN with a share of 1/ε∞ = 0.065 of unscreened exact exchange; the middle-range hybrid HISS; or plain r²SCAN, whose gap is too narrow. The cell has 216 sites, on the measured lattice (at 298 K, doi:10.1107/S0021889875010965), with a shifted 2×2×2 k-mesh and smooth cutoffs centred on 360 eV (HSE06 and HISS) and 390 eV (DD-r²SCAN and r²SCAN). The defect's runs and the band edges take large frozen cores for Ge. Each charge's start came from a search of many sites, shapes and spins in r²SCAN and HSE06, on an earlier build. HSE06 relaxed those starts. To find two states that a downhill path joins, one charge's structure is then given the other charge and relaxed. Each method relaxed both states at those spins, and followed each along the line through the minima, with closed shells kept unpolarised. Lower electronic states were searched for at both minima's structures, and not at the other points. The points take a looser SCF tolerance than the default, which moved a test's energy by under 0.2 meV. Where the carrier leaves its orbital on the defect, the difference of the two curves is extended as a straight line. Levels have Kumagai and Oba's correction (Phys. Rev. B 89, 195205), and count from that method's own band edges. Cross-sections follow Alkauskas, Yan and Van de Walle (Phys. Rev. B 90, 075202), on each method's anharmonic curves. All take HSE06's electron–phonon coupling with the bands within 26 meV of the edge, uncorrected for the cell's charge, and a point charge's Sommerfeld factor at HSE06's harmonic mean mass. That analysis is by our own code. There is no spin–orbit coupling, dispersion term, vibrational entropy or narrowing of the gap by vibrations.", "lab_check": {"result": "This kind missed most of the marks that were set before it was compared with measurements. Only its levels passed. The figures are HSE06's, mostly for Si, Ge and GaN, and no gate oxide or silicon nitride was checked.", "levels": "Passed in HSE06 and DD-r²SCAN, and missed in the other two. 55 of 57 were found, and missed by 0.13 eV on average (10% of the gap), and by up to 0.67. DD-r²SCAN's missed by 0.13, HISS's by 0.18 and r²SCAN's by 0.28. Differences within a host missed by 0.14 eV, which is 90% of their mean size, though those over 0.2 eV had the right sign in 93% of pairs. The only three in oxides (Ga₂O₃ and ZnO) were all about 0.4 eV too shallow (34 to 71% of their depth). HSE06's gaps of GaN and AlN are 8% too narrow, and the other hybrids' 5 to 16% too wide. Oxides' gaps may be further off.", "relaxation_energies": "Missed. 20 were too large by 0.17 eV on average (53% of the measured mean), as an offset and not a factor, and the other hybrids' were larger still. In GaN about 0.07 eV of that comes from how the measured ones are defined. Changes within a host were good to 28%, and those over 0.1 eV had the right sign in 96% of pairs. Ten phonon energies were 37% too low, largely as they leave out the ions beyond the cell.", "light": "Missed. All 16 energies were too low, by 0.45 eV on average (17%; DD-r²SCAN's missed by 12% and HISS's by 11%) and by up to 1.3 in ZnO, though changes over 0.2 eV within a host all had the right sign. Ten widths in GaN were within 11% on average, but their order was unreliable.", "cross_sections": "Missed badly. 30 of 44 got a value. The 16 that release under three times their relaxation energy were off by a median factor of 10, and by up to 10⁵. The other 14 were off by a median factor of about 6,000, and by up to 10¹⁰ or more, nearly all too low, as were all 7 at attractive centres.", "barriers": "Missed. The cross-sections' own had a value for only 11, which missed by 0.02 eV on average, or as much as their size. Of the 16 classical barriers on the curves, 8 were under 0.1 eV, and the rest were 0.12 to 2.3 eV. So a high barrier or a small cross-section here doesn't show that the real capture is slow."}, "known_error": "A random sample, of 69 levels of 25 defects, was repeated in HSE06 in a cell about twice as large, at one k-point. In gaps over 2 eV the levels moved by 0.3% of the gap on average, the relaxation energies by 1.5% of their mean and the barriers by 5% of theirs. In narrower gaps those were 1.3%, 7% and 27%, the last mostly in a few cases. Cross-sections typically moved under twofold, but at worst by over 10⁵ (in Ge). By the later, fuller set of those repeats, about one in nine distances between the minima, and one in seven Huang–Rhys factors, moved by 10% or more. Searching 26 crossings in all coordinates changed their barriers by about 20% of their mean, and lowered 5 by over 0.1 eV. In a small cell, VASP's HSE06 repeated 172 sums of the two relaxation energies to 0.3% of their mean in the wider gaps, and to 0.5% in the narrower. In one more it ended in another electronic state, and was 55% higher. A barrier that rests on an extended curve is rough. Searching 61 defects again, with three times the random moves, found a lower state at 7 of their 183 stable charges (4%).", "definitions": "Q is the mass-weighted distance along the straight line from the higher charge's minimum (x = 0) to the lower's (x = 1). A charge's relaxation energy is its energy at the other's structure above its own minimum. Its phonon energy is from the cell's curvature along Q about that minimum, and its Huang–Rhys factor counts the phonons in its relaxation. A barrier on the curves is the least classical energy at which the two states meet, with the carrier at its band's edge. Tunnelling or a crossing off the line can make a real activation energy far lower, and a repulsive centre's field adds to it. Marcus's is (released − λ)²/4λ, for the mean relaxation energy λ, where the two are within twofold. A capture is inverted if it releases more than the final charge's relaxation energy. Light's energies are vertical ones, between the level and that band's edge. They're given where they lie in the gap and both charges keep the carrier on the defect, and don't show that it glows. A width is at half height, for a Gaussian. It takes one vibration along the line for all those in the cell, and so is narrower than they would give wherever soft and stiff ones both take part. A cross-section is for direct capture by many phonons alone, into one final structure, and is the coefficient over √(3kT/m), with the density-of-states mass. It leaves out capture through excited or hydrogen-like states, other vibrations, Auger capture and light, so a real one can be far larger. The carrier is taken to be in its band, though many oxides trap holes by themselves. A host's atom between the sites, with an empty site beside it, has sometimes just swung aside by about 1 Å, with its bonds whole. A small v is a vacancy.", "notes_with_values_in_HSE06_unless_they_name_another_method": ["Some of these results are doubtful; see the notes after them."], "band_gap_eV": {"HSE06": 0.79, "DD-r²SCAN": 0.7, "HISS": 1.06, "r²SCAN": 0.45}, "level_above_valence_band_eV": {"HSE06": 0.57, "DD-r²SCAN": 0.57, "HISS": 0.78}, "distance_between_the_minima_u½Å": {"HSE06": 1.76, "DD-r²SCAN": 1.93, "HISS": 2.99}, "longest_move_of_an_atom_Å": {"HSE06": 0.08, "DD-r²SCAN": 0.09, "HISS": 0.24}, "states": [{"charge": -2, "net_spin_μB": 1, "structure_in_HSE06": "One Ga lies on a 4-fold site of Ge, with 3 Ge at 2.44 Å. A 4-fold site of Ge is empty, 2.50 Å from the Ga.", "relaxation_energy_eV": {"HSE06": 0.04, "DD-r²SCAN": 0.04, "HISS": 0.1}, "phonon_energy_meV": {"HSE06": 11, "DD-r²SCAN": 10, "HISS": 12}, "Huang_Rhys_factor": {"HSE06": 3.9, "DD-r²SCAN": 4.4, "HISS": 8.7}}, {"charge": -3, "net_spin_μB": 0, "structure_in_HSE06": "One Ga lies on a 4-fold site of Ge, with 3 Ge at 2.45 Å. A 4-fold site of Ge is empty, 2.42 Å from the Ga.", "relaxation_energy_eV": {"HSE06": 0.05, "DD-r²SCAN": 0.06, "HISS": 0.19}, "phonon_energy_meV": {"HSE06": 12, "DD-r²SCAN": 12, "HISS": 13}, "Huang_Rhys_factor": {"HSE06": 4.4, "DD-r²SCAN": 5.3, "HISS": 14.0}}], "electron_capture": {"reaction": "Ga_Ge–v_Ge(-2) + e⁻ → Ga_Ge–v_Ge(-3)", "centre": "repulsive", "energy_released_eV": {"HSE06": 0.22, "DD-r²SCAN": 0.14, "HISS": 0.28}, "barrier_on_the_curves_eV": {"HSE06": 0.1, "DD-r²SCAN": 0.01, "HISS": 0.01}, "Marcus's_barrier_eV": {"HSE06": 0.16, "DD-r²SCAN": 0.03, "HISS": 0.03}, "emitted_light_eV": {"HSE06": 0.17, "DD-r²SCAN": 0.07, "HISS": 0.09}, "its_width_at_0_K_eV": {"HSE06": 0.06}, "absorbed_light_that_frees_the_carrier_eV": {"HSE06": 0.27, "DD-r²SCAN": 0.18, "HISS": 0.38}, "doubts_on_the_cross_section": "In HSE06 the capture releases over three times its relaxation energy, where one vibration gives far too little, and other routes usually take over.", "direct_multiphonon_cross_section_at_300_K_cm²": {"HSE06": 6.4e-18, "DD-r²SCAN": 5.7e-17, "HISS": 7e-17}, "its_range_among_the_hybrids_in_decades": 1.0, "in_HSE06": {"coupling_eV_per_u½Å": 0.0058, "coupling_taken_at": "Ga_Ge–v_Ge(-3)", "Sommerfeld_factor_at_300_K": 0.033, "coefficient_at_300_K_cm³_per_s": 1.6e-10, "cross_section_cm²": {"150 K": 2.1e-19, "450 K": 2.4e-17}, "its_activation_energy_near_300_K_eV": 0.1}}, "hole_capture": {"reaction": "Ga_Ge–v_Ge(-3) + h⁺ → Ga_Ge–v_Ge(-2)", "centre": "attractive", "energy_released_eV": {"HSE06": 0.57, "DD-r²SCAN": 0.57, "HISS": 0.78}, "barrier_rests_on_an_extended_curve_in": "HISS", "barrier_on_the_curves_eV": {"HSE06": "not found, as too few points count", "DD-r²SCAN": "not found, as the level stops moving"}, "Marcus's_barrier_eV": {"HSE06": 1.42, "DD-r²SCAN": 1.21, "HISS": 0.7}, "emitted_light_eV": {"HSE06": 0.53, "DD-r²SCAN": 0.52, "HISS": 0.68}, "its_width_at_0_K_eV": {"HSE06": 0.05, "DD-r²SCAN": 0.05, "HISS": 0.06}, "absorbed_light_that_frees_the_carrier_eV": {"HSE06": 0.62, "DD-r²SCAN": 0.63, "HISS": 0.97}, "doubts_on_the_cross_section": "An attractive centre often captures much faster through its hydrogen-like states.", "in_HSE06": {"coupling_eV_per_u½Å": 0.024, "coupling_taken_at": "Ga_Ge–v_Ge(-2)", "Sommerfeld_factor_at_300_K": 8.8}}, "agreement_between_methods": {"the_level_lies": {"in the gap's upper half": "HSE06, DD-r²SCAN and HISS"}, "the_electron's_capture_is": {"inverted": "HSE06, DD-r²SCAN and HISS"}, "the_hole's_capture_is": {"inverted": "HSE06, DD-r²SCAN and HISS"}, "range_of_λ_among_the_hybrids_as_percent_of_its_mean": 119}, "atoms_in_HSE06": {"orbital_that_takes_the_carrier": "By Löwdin's projections at x = 0.5 and one k-point, which can make like atoms differ, it has 17% on Ge3 (mostly p) and 13% on Ge1 (mostly p), and 26% on the half of the atoms that is furthest from the defect.", "bonds_and_near_distances_that_change_most_Å_from_-2_to_-3": ["Ge3–Ga1 3.691 → 3.540", "Ge2–Ga1 3.648 → 3.539", "Ge1–Ga1 3.646 → 3.539", "Ge8–Ge3 2.505 → 2.527", "Ge11–Ge13 2.465 → 2.450", "Ge12–Ge15 2.464 → 2.450", "Ge14–Ge9 2.463 → 2.450", "Ge16–Ge10 2.462 → 2.450", "Ge7–Ge2 2.515 → 2.527"], "shortest_distances_between_a_vacancy's_neighbours_Å": ["Ge–Ge 3.29 → 3.26 (4.00 in the perfect crystal)", "Ge–Ge 3.29 → 3.26 (4.00 in the perfect crystal)", "Ge–Ge 3.33 → 3.26 (4.00 in the perfect crystal)", "Ge–Ga 3.65 → 3.54 (4.00 in the perfect crystal)", "Ge–Ga 3.65 → 3.54 (4.00 in the perfect crystal)", "Ge–Ga 3.69 → 3.54 (4.00 in the perfect crystal)"], "columns": "atom | place at x = 0, in Å from the defect's middle | move to x = 1, in Å | moments at x = 0 and 1, in μB", "nearest_atoms": ["Ga1 | -0.72 -0.72 -0.72 | 0.04 0.05 0.05 | 0.01 0.00", "Ge1 | 1.83 1.88 -0.47 | -0.01 -0.05 0.00 | 0.08 0.00", "Ge2 | 1.83 -0.47 1.88 | -0.01 -0.01 -0.05 | 0.09 0.00", "Ge3 | -0.47 1.88 1.88 | -0.01 -0.05 -0.06 | 0.14 0.00", "Ge4 | 0.80 -2.07 -2.07 | 0.01 0.02 0.02 | 0.01 0.00", "Ge5 | -2.07 0.80 -2.07 | 0.01 0.01 0.02 | 0.01 0.00", "Ge6 | -2.07 -2.07 0.80 | 0.01 0.02 0.01 | 0.01 0.00", "Ge7 | 3.44 0.66 3.45 | -0.01 -0.02 -0.02 | 0.01 0.00", "Ge8 | 0.67 3.46 3.46 | -0.04 -0.03 -0.03 | 0.02 0.00", "Ge9 | 3.47 -2.03 0.79 | 0.02 -0.01 0.02 | 0.03 0.00", "Ge10 | 3.47 0.79 -2.03 | 0.02 0.02 -0.01 | 0.03 0.00", "Ge11 | -2.03 3.49 0.77 | -0.01 0.01 0.04 | 0.04 0.00", "Ge12 | -2.04 0.77 3.49 | -0.01 0.04 0.00 | 0.04 0.00", "Ge13 | -3.49 4.94 2.12 | -0.01 0.01 0.00 | 0.02 0.00", "Ge14 | 4.93 -3.49 2.13 | 0.01 -0.01 -0.01 | 0.02 0.00", "Ge15 | -3.50 2.12 4.94 | -0.01 0.00 0.01 | 0.02 0.00", "Ge16 | 4.93 2.12 -3.49 | 0.01 -0.01 -0.01 | 0.02 0.00"]}, "curves_in_HSE06": {"columns": "x | Q in u½Å | the cell's energy in eV above its own minimum, of Ga_Ge–v_Ge(-2) | of Ga_Ge–v_Ge(-3). Brackets mark a point that the curve leaves out, as one charge's electrons are changing their state there or before it, and a dash one that wasn't obtained.", "points": ["-7.29 | -12.80 | 2.596 | –", "-5.46 | -9.58 | 1.405 | (2.055)", "-3.80 | -6.68 | 0.649 | 1.178", "-1.78 | -3.13 | 0.136 | 0.398", "0.00 | 0.00 | 0.000 | 0.052", "0.25 | 0.44 | 0.003 | 0.029", "0.50 | 0.88 | 0.011 | 0.013", "0.75 | 1.32 | 0.025 | 0.003", "1.00 | 1.76 | 0.043 | 0.000", "2.65 | 4.64 | 0.276 | 0.143", "4.36 | 7.65 | (0.801) | 0.612", "6.02 | 10.56 | (1.641) | 1.424", "7.64 | 13.40 | – | 2.644"]}, "host_crystal": {"primitive_cell_Å": ["0.0000 2.8289 -2.8289", "-2.8285 -2.8288 0.0000", "0.0000 2.8289 2.8289"], "supercell_matrix": [[3, 6, 3], [3, 0, 3], [3, 0, -3]], "nearest_image_Å": 17, "means_over_directions_in_HSE06": {"optical_permittivity": 15.36, "static_permittivity": 15.4}, "masses_of_one_band_and_valley_in_HSE06": {"electron": {"density_of_states": 0.21, "harmonic_mean": 0.12}, "hole": {"density_of_states": 0.39, "harmonic_mean": 0.077}}}, "notes_on_the_results": {"notes_with_values_in_HSE06_unless_they_name_another_method": ["In HSE06 Ga_Ge–v_Ge(-2) has a partly filled level, so its values are less sure.", "In HSE06 and DD-r²SCAN part of the carrier's orbital lies far from the defect's middle, so its values may depend on the cell's size.", "In DD-r²SCAN the level stops moving along the line before it reaches the valence band. An excited state, which an extended curve may follow, or other motions could still take it there, so this doesn't show that holes are captured slowly.", "In r²SCAN a carrier spread over the cell on relaxing, so there are no values."]}, "run_times": ["HSE06 relaxation and search for lower electronic states in our DFT code, 3 runs (215 atoms): 36 to 52 s each on one H100.", "HSE06 in our DFT code: both charges' relaxations, the points of both curves, and the searches for lower electronic states (215 atoms): 416 s on one H100.", "HSE06 relaxation of the perfect supercell, and band edges in the primitive cell, in our DFT code (216 atoms): 15 s on one H100.", "HSE06 electron–phonon couplings with the band edges in our DFT code (215 atoms): 267 s on one H100.", "DD-r²SCAN in our DFT code: both charges' relaxations, the points of both curves, and the searches for lower electronic states (215 atoms): 637 s on one H100.", "DD-r²SCAN relaxation of the perfect supercell, and band edges in the primitive cell, in our DFT code (216 atoms): 21 s on one H200.", "HISS in our DFT code: both charges' relaxations, the points of both curves, and the searches for lower electronic states (215 atoms): 428 s on one H100.", "HISS relaxation of the perfect supercell, and band edges in the primitive cell, in our DFT code (216 atoms): 36 s on one H200.", "r²SCAN in our DFT code: both charges' relaxations, the points of both curves, and the searches for lower electronic states (215 atoms): 3,737 s on 32 vCPUs (Intel Xeon).", "r²SCAN relaxation of the perfect supercell, and band edges in the primitive cell, in our DFT code (216 atoms): 46 s on 32 vCPUs (AMD EPYC)."]}